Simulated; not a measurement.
{"material": "A free film of rock salt (Fm-3m) ZnO with (110) faces, 10 layers of cations thick, in a 2×2 cell, at its crystal's own lattice, with 3 × (HF taken up) on each face of the cell", "series": ["A free film of rock salt (Fm-3m) ZnO with (110) faces, 10 layers of cations thick, in a 2×2 cell, at its crystal's own lattice, with both faces ended alike. What changes is the ending."], "method": "Plane-wave PAW DFT in VASP 6.6.1, with static nuclei and a 600 eV cutoff, on a neutral periodic film of Zn40O40F6H6 with 14 Å of vacuum and a dipole correction. It was cut from the crystal's r²SCAN+rVV10 structure (indexed on a cell of 4.259, 4.259 and 4.259 Å at 90.0°, 90.0° and 90.0°), with a face of 6.024 × 8.519 Å at 90.0°. Energies are on a 2×2 k-mesh that is shifted off Γ. Levels are on a 3×2 one with Γ, which can miss a band's edge, and so are HSE06's energies, as differences from r²SCAN+rVV10's. One-shot HSE06 is HSE06's energy and levels on r²SCAN+rVV10's orbitals, without self-consistency. There is no vibrational energy, substrate or electrode. The learned potential PET-MAD, with an electrostatic term of ours, relaxed 604 arrangements of a face on 1 cut of the crystal, with the inside held, and then 48 whole films. With its steps, r²SCAN+rVV10 relaxed 3 structures, and this is the lowest that keeps the phase. The others ended +0.02 and +0.02 eV from it. No larger cell was searched, and no other phase unless the film fell into it. Its cations were cut only as they can be in the face's smallest cell. Every atom was free, with no symmetry. The other functionals' values are single points on that structure and on its crystal's. By our own marks, a film keeps its phase if at most a twentieth of its middle layers' bonds break, as few are new, and as vectors they lie within 0.35 Å of the crystal's on average. A bond that moves by over 1.2 Å counts as broken.", "known_errors": ["We have no measured energy for this sort of ending.", "The crystals' ionisation energies in HSE06, one-shot or self-consistent, against 9 from photoemission on oxides and GaN: 7% off on average (our mark is 10%), and 3 are too large in size; the changes between them are 71% off (mark 50%), and 24 of 27 go the right way. This missed our marks.", "A search with twice the effort, from another seed, found a lower form, by over 0.02 J/m², in 3 of 34 films with an ending or moved ions that keep their phase. The largest gain was 0.09 J/m², or 8% of their mean surface energy.", "The records give the forms so found, but a film with no such start may have missed as much.", "With hydrogen on the faces, the levels depend on which of several nearly tied arrangements is lowest. In 33 of our first 94 watered films with several forms, those within 0.1 eV of each other differed by over 0.5 eV in the vacuum's step, and by up to 1.9 eV, or 30% of an ionisation energy.", "In PBEsol, Quantum ESPRESSO's energies for each area differ from VASP's by 1.1% on average, in 82 of our bare films.", "On average over the 27 of our bare ZnO films that had both, one-shot HSE06 differs from self-consistent HSE06 by 0.4% in the energy for each area, +0.32 eV (+5.0%) in the ionisation energy and +0.09 eV (+3.4%) in the gap."], "thickness_at_the_crystal's_density_nm": 1.51, "r²SCAN+rVV10_phase": "Of the 144 bonds that its middle has as cut, it has broken 0, and it has made 0 new. As vectors they lie 0.04 Å from the crystal's. The coordination there is 6.0. So it keeps its phase.", "energies": {"about": "The film's energy over that of its crystal and the gases, for the area of its two faces, so it's their mean. The cell takes up 6 HF, as free molecules at 0 K.", "surface_energy_J_per_m2": {"r²SCAN+rVV10": -0.303, "r²SCAN": -0.482, "PBEsol": -0.413, "LDA": -0.537, "one-shot HSE06": -0.486}, "the_compound's_usual_phase": "wurtzite (P6₃mc)", "the_film's_energy_over_that_phase's_crystal_and_the_gases_meV_per_cation": {"r²SCAN+rVV10": 99.5, "r²SCAN": 126.1, "PBEsol": 160.4, "LDA": 130.6, "one-shot HSE06": 178.8}, "its_own_crystal's_part_of_that_meV_per_cation": {"r²SCAN+rVV10": 148.0, "r²SCAN": 203.3, "PBEsol": 226.5, "LDA": 216.6, "one-shot HSE06": 256.7}, "coverage": "5.85 × (HF taken up) per nm²", "energy_of_the_change_from_the_bare_film_eV": {"for": "each (HF taken up)", "r²SCAN+rVV10": -2.479, "r²SCAN": -2.392, "PBEsol": -2.158, "LDA": -2.524, "one-shot HSE06": -2.264, "methods_agree_on_the_sign": "yes"}}, "r²SCAN+rVV10_stress": {"about": "The film's stress beyond its crystal's, as the mean of its two faces. It's positive where a face would shrink, and x is along the cell's first axis.", "surface_stress_N_per_m": {"xx": -1.52, "yy": -0.27, "xy": 0.0}}, "levels_eV": {"the_top's_vacuum_over_the_bottom's": {"r²SCAN+rVV10": 0.0, "r²SCAN": 0.0, "PBEsol": 0.0, "LDA": 0.0}, "about_the_edges": "Against the vacuum beside each face. The film's own edges are its last filled and first empty levels, wherever in the film they lie. The crystal's edges are those of the bulk, placed by the mean potential at the middle layers' cations, so they leave out surface states and confinement.", "the_film's_own_edges": {"r²SCAN+rVV10": {"top": {"ionisation_energy": 6.04, "electron_affinity": 4.18}, "bottom": {"ionisation_energy": 6.03, "electron_affinity": 4.18}, "gap": 1.85}, "one-shot HSE06": {"top": {"ionisation_energy": 7.05, "electron_affinity": 3.96}, "bottom": {"ionisation_energy": 7.05, "electron_affinity": 3.96}, "gap": 3.09}}, "the_crystal's_edges": {"r²SCAN+rVV10": {"top": {"ionisation_energy": 6.0, "electron_affinity": 4.45}, "bottom": {"ionisation_energy": 6.0, "electron_affinity": 4.44}, "gap": 1.56}, "one-shot HSE06": {"top": {"ionisation_energy": 7.02, "electron_affinity": 4.24}, "bottom": {"ionisation_energy": 7.01, "electron_affinity": 4.24}, "gap": 2.78}}, "change_in_the_crystal's_ionisation_energy_from_the_bare_film_as_the_faces'_mean": {"r²SCAN+rVV10": 0.39, "one-shot HSE06": 0.4, "methods_agree_on_the_sign": "yes"}}, "r²SCAN+rVV10_structure": {"about": "Coordinations are Hoppe's effective ones, with their weighted bond lengths. An anion's charge is Bader's, with its hydrogens'. A face's anions are those down to 1.2 Å under its outer layer of cations.", "space_group_within_0.05_A": "P1", "its_cut_leaves_two_like_faces": true, "the_crystal": {"coordination": 6.0, "bond_A": 2.13, "bader_charge_e": 1.32, "anions": ["4 O on 6 cations at 2.13 Å, -1.32 e"]}, "layers_of_cations_from_the_top": {"coordination": [4.2, 5.9, 5.9, 6.0, 6.0, 6.0, 6.0, 5.9, 5.9, 4.2], "bond_A": [1.996, 2.107, 2.127, 2.128, 2.13, 2.13, 2.128, 2.127, 2.107, 1.996], "bader_charge_e": [1.34, 1.34, 1.32, 1.32, 1.32, 1.32, 1.32, 1.32, 1.34, 1.34]}, "spacings_between_them_A": [1.704, 1.44, 1.544, 1.482, 1.526, 1.482, 1.545, 1.439, 1.705], "their_changes_from_the_crystal's_percent": [13.2, -4.4, 2.5, -1.6, 1.3, -1.6, 2.6, -4.4, 13.3], "each_face's_anions_and_any_foreign_ones_inside": {"top": ["1 F on 2 cations at 1.97 Å, -0.77 e", "2 F on 4 cations at 2.15 Å, -0.79 e", "1 O on 4 cations at 1.97 Å, -1.26 e", "2 OH on 2 cations at 1.94 Å, -0.62 e", "1 OH on 3 cations at 2.05 Å, -0.64 e"], "bottom": ["1 F on 2 cations at 1.97 Å, -0.77 e", "2 F on 4 cations at 2.15 Å, -0.79 e", "1 O on 4 cations at 1.97 Å, -1.26 e", "2 OH on 2 cations at 1.94 Å, -0.61 e", "1 OH on 3 cations at 2.05 Å, -0.64 e"]}, "cell_A": [[6.024, 0.0, 0.0], [0.0, 8.519, 0.0], [0.0, 0.0, 31.6]], "fractional_positions": {"H": "0.4216 0.8333 0.7788; 0.4283 0.3567 0.7727; 0.7911 0.9727 0.7365; 0.9584 0.7226 0.2635; 0.3233 0.1062 0.2272; 0.3279 0.5831 0.2212", "O": "0.4052 0.7390 0.7623; 0.4426 0.2579 0.7581; 0.7565 0.0391 0.7122; 0.7453 0.4876 0.7086; 0.0127 0.2524 0.6688; 0.5171 0.7522 0.6679; 0.0160 0.7544 0.6671; 0.4960 0.2453 0.6648; 0.2522 0.9996 0.6199; 0.2510 0.5012 0.6198; 0.7521 0.0028 0.6187; 0.7519 0.4981 0.6166; 0.9999 0.2497 0.5722; 0.9979 0.7505 0.5721; 0.4992 0.7507 0.5721; 0.4992 0.2503 0.5705; 0.2499 0.9998 0.5242; 0.2492 0.5007 0.5238; 0.7496 0.0002 0.5237; 0.7495 0.5005 0.5229; 0.0004 0.2501 0.4771; 0.0008 0.7504 0.4764; 0.5006 0.7499 0.4763; 0.5005 0.2505 0.4757; 0.2509 0.0001 0.4294; 0.2509 0.5007 0.4280; 0.7502 0.9995 0.4280; 0.7524 0.5004 0.4277; 0.9983 0.2477 0.3833; 0.9982 0.7527 0.3813; 0.4980 0.7493 0.3803; 0.4993 0.2511 0.3801; 0.2546 0.9949 0.3351; 0.7343 0.5043 0.3328; 0.2332 0.5021 0.3321; 0.7374 0.0021 0.3314; 0.0051 0.2371 0.2913; 0.9933 0.7890 0.2877; 0.3088 0.0075 0.2418; 0.3445 0.4888 0.2377", "F": "0.8998 0.7948 0.7561; 0.2451 0.0019 0.7120; 0.2423 0.5071 0.7109; 0.5081 0.2568 0.2890; 0.5049 0.7517 0.2880; 0.8500 0.5445 0.2439", "Zn": "0.6549 0.6919 0.7265; 0.1712 0.7538 0.7217; 0.7059 0.2661 0.7179; 0.2426 0.2520 0.7116; 0.5074 0.9921 0.6673; 0.9871 0.5034 0.6656; 0.9916 0.0014 0.6656; 0.5025 0.5006 0.6635; 0.2565 0.7512 0.6212; 0.7556 0.7507 0.6209; 0.7487 0.2500 0.6190; 0.2496 0.2489 0.6186; 0.4996 0.9996 0.5717; 0.0018 0.9986 0.5714; 0.0014 0.5015 0.5707; 0.4996 0.5015 0.5704; 0.7502 0.7502 0.5244; 0.2497 0.7506 0.5244; 0.7502 0.2505 0.5239; 0.2498 0.2500 0.5238; 0.5002 0.9995 0.4764; 0.9998 0.9996 0.4762; 0.9998 0.5010 0.4754; 0.5004 0.5011 0.4754; 0.2504 0.2511 0.4293; 0.7485 0.2512 0.4290; 0.7486 0.7486 0.4289; 0.2505 0.7498 0.4286; 0.5005 0.9984 0.3815; 0.0014 0.9995 0.3809; 0.9946 0.5007 0.3790; 0.4939 0.5011 0.3788; 0.2479 0.2500 0.3365; 0.7585 0.7512 0.3345; 0.7632 0.2532 0.3343; 0.2427 0.7420 0.3328; 0.5084 0.0017 0.2884; 0.0453 0.0158 0.2820; 0.5784 0.5038 0.2783; 0.0947 0.4418 0.2735"}}, "run_times": ["a crystal's r²SCAN+rVV10 relaxation in VASP, with steps from PET-MAD, 2 runs (2 to 4 atoms): 198 to 283 s each on 8 vCPUs (AMD EPYC).", "a search of the faces with the learned potential PET-MAD, 5 runs (20 to 92 atoms): 39 to 335 s each on 16 vCPUs (AMD EPYC, Intel Xeon).", "a film's r²SCAN+rVV10 relaxation in VASP, with steps from PET-MAD (20 atoms): 386 s on 16 vCPUs (Intel Xeon).", "a film's r²SCAN+rVV10 relaxation in VASP, with steps from PET-MAD, 4 runs (92 atoms): 2,082 to 3,908 s each on 32 vCPUs (AMD EPYC, Intel Xeon).", "relaxations with the learned potential PET-MAD (92 atoms): 39 s on 8 vCPUs (Intel Xeon).", "a film's single points in VASP, in r²SCAN+rVV10, r²SCAN, PBEsol and the LDA, with Bader's charges by critic2 (92 atoms): 4,459 s on 32 vCPUs (Intel Xeon).", "a film's one-shot HSE06 single point in VASP, after one in r²SCAN+rVV10 (92 atoms): 2,417 s on 32 vCPUs (AMD EPYC).", "a crystal's single points in VASP, in r²SCAN+rVV10, r²SCAN, PBEsol and the LDA, with Bader's charges by critic2, 4 runs (2 to 8 atoms): 131 to 330 s each on 8 vCPUs (AMD EPYC).", "a crystal's one-shot HSE06 single point in VASP, after one in r²SCAN+rVV10 (8 atoms): 331 s on 16 vCPUs (Intel Xeon).", "a crystal's one-shot HSE06 single point in VASP, after one in r²SCAN+rVV10, 3 runs (2 to 4 atoms): 216 to 370 s each on 8 vCPUs (AMD EPYC, Intel Xeon).", "a film's single points in VASP, in r²SCAN+rVV10, r²SCAN, PBEsol and the LDA, with Bader's charges by critic2 (20 atoms): 539 s on 16 vCPUs (AMD EPYC).", "a film's one-shot HSE06 single point in VASP, after one in r²SCAN+rVV10 (20 atoms): 597 s on 16 vCPUs (AMD EPYC).", "a molecule's r²SCAN+rVV10 relaxation in VASP, and its single points in the other functionals (2 atoms): 496 s on 16 vCPUs (AMD EPYC)."]}